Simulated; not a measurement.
{"formula": "CsVI3", "space_group": "P6_3/mmc", "property": "relaxed structure and formation energy", "method": {"name": "r²SCAN+U+rVV10 (U = 1 eV on V)", "program": "our DFT code", "known_error": "On oxides and halides with a U in our tests, it missed measured formation enthalpies by 0.03 eV per atom and volumes by 2% on average. Its competing phases and elements may have used any of our builds. Put on one zero, their energies agreed within 0.13 meV per atom in nine of ten, but about one magnetic run in fifty ended in another state."}, "notes": ["The values with spin–orbit coupling rest on a further run, with no atom moved and the spins started along c. All the others leave it out. In our tests on six compounds, our DFT code and VASP differed by 0.01 eV per atom on average in the coupling's effect on the formation energy.", "The hull is built from a list of measured and predicted phases of these elements, in the same method. Most of those were relaxed by a learned potential and then loosely by DFT, which in a few left the potential's cell as it was.", "The energies of the metals with a U, and of O₂, F₂ and Cl₂, each have a shift that is fitted to measured formation enthalpies.", "The formation energy is relative to bcc Cs, V's fitted energy and solid I₂.", "Our list of phases has no other structure of this formula, so none was compared.", "Its gap is called direct or indirect in the zone of the magnetic cell, which is twice as large as the crystal's primitive cell and folds its bands.", "In our tests on five chlorides and bromides, the gap in r²SCAN with a U was up to 1.5 eV too narrow.", "r²SCAN+U+rVV10 can choose the wrong magnetic order, or give one to a crystal that really has none."], "values": {"formation_energy_eV_per_atom": -1.213, "energy_above_hull_meV_per_atom": 0, "band_gap_eV": 2.8, "gap_is_direct": false, "least_direct_gap_eV": 2.84, "density_g_per_cm3": 4.87, "volume_Å3_per_atom": 38.53, "magnetic_order": "antiferromagnetic", "kind_of_order_is_decided_in_this_method": true, "net_moment_μB_per_formula_unit": 0.0, "formation_energy_with_spin_orbit_eV_per_atom": -1.196, "band_gap_with_spin_orbit_eV": 2.76, "dimensions_of_bonding": 3, "is_polar": false, "nearest_neighbours_Å": {"V–I": 2.86, "Cs–I": 4.05}, "neighbours": {"Cs": "12 I (6 at 4.05 and 6 at 4.13 Å) [CsI₁₂ anticuboctahedron]", "V": "6 I at 2.86 Å [VI₆ octahedron]", "I": "2 V at 2.86 Å (72° apart) and 4 Cs (2 at 4.05 and 2 at 4.13 Å)"}, "shortest_distances_of_other_pairs_Å": {"V–V": 3.38}, "lowest_mixture_of_other_formulas": [{"formula": "VI2", "space_group": "P-3m1", "share_of_atoms": 0.6, "formation_energy_eV_per_atom": -0.774, "structure_is_from": "the Materials Project"}, {"formula": "CsI", "space_group": "Pm-3m", "share_of_atoms": 0.4, "formation_energy_eV_per_atom": -1.802, "structure_is_from": "the Materials Project"}], "energy_above_that_mixture_meV_per_atom": -28}, "measured": ["Measured at an unlisted temperature: a = 8.124 Å and c = 6.774 Å (Zandbergen, Journal of Solid State Chemistry 37, 308, 1981; COD 1539987). The relaxed volume is 0.5% smaller. In the measured cell, the relaxed fractional coordinates put every atom within 0.07 Å of its measured place.", "The measured ordered moment of its V atoms is 1.64 μB, extrapolated to 0 K, by neutron scattering (quoted by Collins and Petrenko, arXiv:cond-mat/9706153, 1997). The order that was measured isn't listed here, so this moment says nothing for or against the calculated order.", "The measured Néel temperature is 34.8 K, by neutron scattering (quoted by Collins and Petrenko, arXiv:cond-mat/9706153, 1997).", "An ordered moment that is measured by neutrons includes the orbital part, and in an antiferromagnet is lowered by zero-point fluctuations of the spins, while a calculated one is the spin within a sphere.", "Measured: volume 38.72 Å³/atom (diffraction)."], "structure": {"cell": {"a": 8.11, "c": 6.765}, "sites": [["Cs", "2c", "1/3", "2/3", 0.25], ["V", "2a", 0, 0, 0], ["I", "6h", 0.8358, 0.6716, 0.25]], "relaxed_in": "r²SCAN+U+rVV10 (U = 1 eV on V)", "before_relaxation": {"source": "a measured one from the Crystallography Open Database", "space_group": "P6_3/mmc", "cell": {"a": 8.124, "c": 6.774}, "sites": [["Cs", "2c", "1/3", "2/3", 0.25], ["V", "2a", 0, 0, 0], ["I", "6h", 0.831, 0.662, 0.25]]}}, "notes_on_the_results": {"notes": ["DFT reaches this structure both by itself and after a learned potential has taken the relaxation's first steps. No distortion of lower symmetry was looked for, except any that an order of spins or orbitals brings, so the crystal may be unstable against one.", "Through its 6 I, V shares faces with 2 V. That count leaves out Cs.", "The relaxed crystal is itself among the listed phases, one from the Materials Project, and the Materials Project or the COD lists a sample in its space group.", "Occupations of the d shells' natural orbitals, out of 1 for each spin, with U = 1 eV on V: V, majority 0.99 × 2, 0.97, 0.19 × 2 and minority 0.14 × 2, 0.05, 0.03 × 2."]}, "run_times": {"relaxation_and_ground_state": ["Our DFT code, r²SCAN+U+rVV10 single point, 7 runs: from 11 s (10 atoms, 36 k-points, light settings) to 25 s (20 atoms, 18 k-points, spin-polarised, light settings) on 4 vCPUs (AMD EPYC), summing to 1.9 min.", "Our DFT code, r²SCAN+U+rVV10 single point, 3 runs (20 atoms, 32 k-points, spin-polarised, light settings): 15 to 20 s each on 16 vCPUs (AMD EPYC), summing to 52 s.", "Our DFT code, r²SCAN+U+rVV10 relaxation, 5 runs (spin-polarised): from 8 s (10 atoms, 3×3×3 k-mesh, 3 steps) to 27 s (20 atoms, 18 k-points, 6 steps) on 16 vCPUs (AMD EPYC), summing to 77 s.", "Our DFT code, r²SCAN+U+rVV10 single point with band energies, 3 runs (20 atoms, spin-polarised): from 19 s (8 k-points, bands at 10 k-points) to 62 s (48 k-points, bands at 73 k-points) on 16 vCPUs (AMD EPYC), summing to 1.9 min.", "Our DFT code, r²SCAN+U+rVV10+SOC single point with band energies (20 atoms, 8 k-points, bands at 10 k-points): 8.5 min on 16 vCPUs (AMD EPYC).", "Together these used 3.5 vCPU-hours."]}}